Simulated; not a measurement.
{"formula": "FeCo3Al2", "space_group": "P4/mmm", "property": "magnetocrystalline anisotropy and orbital moments", "method": {"name": "r²SCAN with spin–orbit coupling, in the projected form, by second variation, summed by tetrahedra", "program": "dft", "known_error": "On 20 ferromagnetic metals in our tests, given their measured structures and orders, it had the measured easy direction for 16 and the anisotropy constant within a factor of two for 10, but another order can reverse its sign. r²SCAN has no unique form for spins that can tilt. On 60 random magnets with small cells, in the DFT code but with smearing, older PAW data and coarser k-meshes, the spin–orbit part in its multicollinear form, which we trust less, differed from the projected form's by a median of 21%, and had the other sign for 6. In the projected form, second variation came within 10% of self-consistent runs for 56 of the 58 of those that had both."}, "notes": ["The anisotropy is for 0 K, and includes the dipolar energy. We haven't tested the orbital moments against measurements.", "An element's sites are numbered as they come in the structure.", "The remaining notes are on the crystal's structure and ground state.", "r²SCAN puts the magnetic metals Cr, Fe and Co too low in energy beside many of their compounds, so one that has been made can seem unstable, most of all where that element is among its competing phases.", "r²SCAN can give a metal moments that are too large, or that the real one lacks, and can choose the wrong order."], "values": {"anisotropy_constant_MJ_per_m3": -0.13, "anisotropy_energy_meV_per_magnetic_atom": -0.019, "easy_plane_at_right_angles_to": "c", "direction_is_clear_of_the_k_point_error": true, "field_that_turns_it_out_of_the_plane_T": 0.37, "spin_magnetisation_T": 0.9, "orbital_moments_μB": {"spins along c": {"Fe": 0.049, "Co1": 0.01, "Co2": 0.046}, "spins along a": {"Fe": 0.045, "Co1": 0.005, "Co2": 0.045}}}, "structure": {"cell": {"a": 2.835, "c": 8.521}, "sites": [["Fe", "1a", 0, 0, 0], ["Co", "1d", 0.5, 0.5, 0.5], ["Co", "2h", 0.5, 0.5, 0.1611], ["Al", "2g", 0, 0, 0.3321]], "relaxed_in": "r²SCAN", "starting_structure": "a calculated one from the Alexandria database"}, "ground_state": {"method": "r²SCAN", "program": "dft", "energy_above_hull_meV_per_atom": 22, "magnetic_order": "ferromagnetic"}, "notes_on_the_results": {"notes": ["Spin–orbit coupling is added to the collinear state by second variation. In r²SCAN the spin moments within atomic spheres are Fe 3.04, Co1 −0.17, Co2 1.44, Al −0.03 μB. The magnetic atoms are taken to be those of Fe and Co2.", "The spins lie in the plane at right angles to c. Along c they cost 0.0188 meV per magnetic atom more, so K = −0.132 MJ/m³, to within about 0.012 from the k-points and how they are summed.", "In meV per magnetic atom, the energy along a less that along c is made of +0.038 from spin–orbit coupling in second variation with smearing, +0.000 from removing the smearing and −0.056 from the dipolar fields between the atoms (without a sample's shape). Half the change in each element's spin–orbit energy is Fe +0.018, Co +0.018, Al +0.001. That splits what two elements cause together equally between them, and would add up to the first part if second order were exact.", "Orbital moments are means over a site's atoms, projected on orthogonalised (Löwdin) atomic orbitals, in second variation, and positive where parallel to the atom's spin.", "As a magnet it has no easy axis, and so no magnetic hardness.", "The dipolar part is summed over the spin density of the run without spin–orbit coupling. It leaves out each atom's field on itself, taking an atom to be all the points that lie nearest to it.", "In its projected form, r²SCAN sees the spin density only along the direction that is being tested, so a tilt of the spins away from that direction has no exchange field.", "The finest k-mesh has 3,888 points. The directions' energies are summed on it by tetrahedra, which have no smearing but converge more slowly with the k-mesh. The density, the spin and orbital moments and the elements' shares have a Gaussian smearing of 0.1 eV. The PAW data and the cutoff, of 561 eV, are the defaults of the DFT code."]}, "run_times": {"this_property": ["r²SCAN single point (6 atoms, 486 k-points, spin-polarised): 11 s on 4 vCPUs (Intel Xeon).", "NumPy and SciPy, dipolar sum over the spin density: 3 s on 4 vCPUs (Intel Xeon).", "r²SCAN single point with force-theorem magnetic anisotropy, continued from the converged state (6 atoms, 486 k-points, 3,888-point k-mesh for the non-self-consistent bands, spin-polarised): 70 s on 4 vCPUs (Intel Xeon).", "Together these used 5.6 vCPU-minutes."]}}